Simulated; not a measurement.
{"formula": "TeO2", "space_group": "Pbca", "property": "surface energy and band edges", "of": {"face": "(0 0 1)", "termination": "Te, with 2 O at 0.48 Å beneath it as cut"}, "method": {"name": "r²SCAN+rVV10 on a slab, with HSE06 for the band edges that are marked so", "program": "dft", "known_error": "In our tests on ten faces, ionisation energies were on average 0.4 eV off in HSE06 and 0.8 in r²SCAN, and up to 1.1 and 1.7 too low (MgO), and seven faces' affinities 0.3 and 0.4 eV off on average, and up to 0.9 and 1.2; the surface energy is untested."}, "notes": ["The band edges are the crystal's own, and leave out the face's states in the gap.", "Layers, chains or molecules can stay where the learned potential left them, with forces under the limit, so the outer atoms' moves are unsure.", "The cut breaks no bond between nearest neighbours.", "The slab is bare and stoichiometric. A learned potential (PET-OMat) chose its cut and starting positions, from which r²SCAN+rVV10 relaxed it, with its middle held. A reconstruction may have been missed.", "The values leave out spin–orbit coupling.", "The remaining notes are on the crystal's structure and ground state.", "A crystal with this formula and space group has been made, but this one began from another, predicted structure, and needn't have the same arrangement of atoms.", "The gap in r²SCAN+rVV10 is typically 20 to 30% too narrow, by our tests."], "values": {"surface_energy_J_per_m2": 0.37, "ionisation_energy_eV": 5.35, "electron_affinity_eV": 2.3, "ionisation_energy_hse06_eV": 5.79, "electron_affinity_hse06_eV": 1.92, "gap_at_face_eV": 2.86, "empty_surface_states_below_conduction_bottom_eV": 0.19, "tensile_surface_stress_averaged_over_directions_N_per_m": -0.1, "outer_atoms_move_out_from_slab_middle_A": {"Te": -0.05}}, "structure": {"cell": {"a": 5.21, "b": 13.784, "c": 5.105}, "sites": [["Te", "8c", 0.1869, 0.1276, 0.0755], ["O", "8c", 0.0171, 0.2076, 0.3325], ["O", "8c", 0.1375, 0.5476, 0.3272]], "relaxed_in": "r²SCAN+rVV10", "starting_structure": "a calculated one from the Alexandria database", "slab": {"atoms": 72, "thickness_A": 15.3, "surface_cell": {"a": 5.21, "b": 13.78, "gamma": 90.0}}}, "ground_state": {"method": "r²SCAN+rVV10", "program": "dft", "energy_above_hull_meV_per_atom": 9, "magnetic_order": "none"}, "notes_on_the_results": {"notes": ["Another cut of this face gives 0.36 J/m².", "The remaining notes are on the crystal's structure and ground state.", "The crystal lies 9 meV per atom above another structure of this formula, a measured one (COD 1530871) in space group P4_32_12, whose strongest bonds, judged by their lengths, form a three-dimensional network."]}, "run_times": {"this_property": ["The learned potential PET-OMat, first guess at the structure, which DFT may not use (24 atoms): 11 s on 4 vCPUs (Intel Xeon).", "The learned potential PET-OMat, screening and relaxations of candidate slabs, 4 runs: from 52 s (at most 128 atoms, 1 face) to 10 min (at most 128 atoms, 13 faces) on 16 vCPUs (AMD EPYC), summing to 18 min.", "r²SCAN+rVV10 relaxation in a fixed cell, 10 runs (cell with vacuum): from 13 s (24 atoms, 16 k-points, 7 steps) to 60 s (120 atoms, 4 k-points, 5 steps) on 16 vCPUs (AMD EPYC), summing to 6.0 min.", "r²SCAN+rVV10 single point, 10 runs (cell with vacuum): from 12 s (72 atoms, 3 k-points) to 63 s (120 atoms, 8 k-points) on 16 vCPUs (AMD EPYC), summing to 4.3 min.", "r²SCAN+rVV10 single point, 8 runs: from 14 s (24 atoms, 9 k-points, cell with vacuum) to 23 s (24 atoms, 16 k-points, cell with vacuum) on 4 vCPUs (AMD EPYC), summing to 2.4 min.", "r²SCAN+rVV10 single point with band energies, 5 runs (cell with vacuum): from 36 s (48 atoms, 16 k-points, bands at 28 k-points) to 2.8 min (120 atoms, 8 k-points, bands at 18 k-points) on 16 vCPUs (AMD EPYC), summing to 6.7 min.", "r²SCAN+rVV10 single point with band energies (24 atoms, 18 k-points, bands at 1 k-point): 10 s on 4 vCPUs (AMD EPYC).", "HSE06 single point, 6 runs: from 14 s (24 atoms, 18 k-points) to 2.2 min (72 atoms, 3 k-points, cell with vacuum) on 16 vCPUs (AMD EPYC), summing to 5.0 min.", "Together these used 11 vCPU-hours.", "These runs were for 5 cuts of its faces together."]}}